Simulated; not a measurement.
{"formula": "Pd3Se2", "space_group": "C2/c", "property": "band gap", "method": {"name": "HSE06, without phonons or spin–orbit coupling", "program": "dft", "known_error": "In our tests HSE06 closed several narrow gaps, of up to 0.3 eV, and an optical one of 0.75 eV. A zero can also be false where the real crystal has a lower symmetry."}, "notes": ["The calculation keeps the crystal's symmetry, so it could miss a gap that needs orbitals or charges to order, or atoms to pair.", "The remaining notes are on the crystal's structure and ground state.", "The crystal's structure is within 0.1 Å of space group Ibam."], "caution": "The crystal's structure or ground state is in some doubt; see the notes after the results.", "values": {"band_gap_eV": 0.0}, "structure": {"cell": {"a": 11.823, "b": 6.296, "c": 5.239, "beta": 116.13}, "sites": [["Pd", "4e", 0, 0.0042, 0.25], ["Pd", "8f", 0.1155, 0.3752, 0.111], ["Se", "8f", 0.1485, 0.2394, 0.6514]], "relaxed_in": "r²SCAN", "starting_structure": "a calculated one from the Alexandria database"}, "ground_state": {"method": "r²SCAN", "program": "dft", "energy_above_hull_meV_per_atom": 83, "band_gap_eV": 0.0, "magnetic_order": "none"}, "notes_on_the_results": {"notes": ["The remaining notes are on the crystal's structure and ground state.", "Another structure of this formula, one built by analogy with a form of Ni₃Se₂, in space group R32, lies 67 meV per atom below the crystal."]}, "run_times": {"this_property": ["HSE06 single point with band energies (10 atoms, 105 k-points, bands at 15 k-points): 43 s on 16 vCPUs (AMD EPYC).", "HSE06 single point (10 atoms, 105 k-points): 31 s on 16 vCPUs (AMD EPYC).", "Together these used 20 vCPU-minutes."]}}